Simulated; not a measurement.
{"formula": "CdGeAs2", "space_group": "I-42d", "property": "quasiparticle band gap", "method": {"name": "G₀W₀ from HSE06, without phonons or spin–orbit coupling, but for the values that name the coupling", "program": "dft", "known_error": "In our tests on six crystals whose gaps in r²SCAN are too narrow to start from, G₀W₀ from HSE06 without spin–orbit coupling was 0.1 to 0.5 eV wider than the measured gap."}, "notes": ["For the gap with spin–orbit coupling, each band edge is moved as the coupling moves it in r²SCAN.", "The DFT code gives the quasiparticle levels, and our own scripts extrapolate them in plane waves and k-points and interpolate them onto a denser mesh of k-points."], "values": {"band_gap_eV": 0.62, "gap_type": "direct", "valence_top_at": "Γ", "conduction_bottom_at": "Γ", "least_direct_gap_eV": 0.62, "numerical_error_eV": 0.07, "quasiparticle_weight_at_valence_top": 0.76, "quasiparticle_weight_at_conduction_bottom": 0.77, "gap_between_the_same_states_in_HSE06_eV": 0.52, "gap_between_the_same_states_with_bare_exchange_eV": 5.0, "band_gap_with_spin_orbit_eV": 0.58, "least_direct_gap_with_spin_orbit_eV": 0.58}, "measured": ["The measured band gap is 0.56 eV, at room temperature, by infrared transmission, on a single crystal, taken here to be of the form with space group I-42d (Huang et al., Journal of Crystal Growth, 2016).", "A measured gap includes the effects of vibrations and of spin–orbit coupling, which usually narrow it, and an optical one is lower again by the exciton's binding. Where the gap is indirect, a value that isn't said to be direct or indirect may be the lowest direct gap.", "Measured: band gap 0.57 eV.", "Measured: band gap 0.53 eV.", "Measured: band gap 0.53 eV (0 K).", "Measured: band gap 0.54 eV (chalcopyrite)."], "structure": {"cell": {"a": 5.956, "c": 11.243}, "sites": [["Cd", "4a", 0, 0, 0], ["Ge", "4b", 0, 0, 0.5], ["As", "8d", 0.2784, 0.25, 0.125]], "relaxed_in": "r²SCAN+rVV10", "starting_structure": "a calculated one from the Materials Project"}, "ground_state": {"method": "r²SCAN+rVV10", "program": "dft", "energy_above_hull_meV_per_atom": 0, "band_gap_eV": 0.16, "magnetic_order": "none"}, "notes_on_the_results": {"notes": ["On 75 k-points, with the screening and the empty bands cut off at 100 eV, G₀W₀'s gap is an unconverged 0.72 eV. Extrapolating the mesh, from 32 and 75 points, changes that by +0.05 eV. Extrapolating the basis, by runs with harder PAW files and cutoffs of up to 260 eV on a coarser mesh, and by a remainder that is fitted to higher cutoffs in small cells, changes it by −0.14 eV. The numerical error is about ±0.07 eV, mostly from the basis.", "With the coupling, r²SCAN's least direct gap is 0.13 eV. Its bands are taken not to be inverted, since the states on the gap's two sides don't exchange their weights on the elements."]}, "run_times": {"this_property": ["G₀W₀@HSE06 quasiparticle energies with their ground state, 5 runs (8 atoms): from 3.2 min (4 k-points, 1,024 bands, 165 eV screening cutoff) to 18 min (4 k-points, 1,963 bands, 260 eV screening cutoff) on 16 vCPUs (AMD EPYC), summing to 54 min.", "G₀W₀@HSE06 quasiparticle energies with their ground state (8 atoms, 4 k-points, 517 bands, 100 eV screening cutoff): 3.3 min on 4 vCPUs (AMD EPYC).", "r²SCAN+rVV10 single point with band energies, 2 runs (8 atoms, 147 k-points): 14 s (bands at 11 k-points) and 14 s (bands at 1 k-point) on 4 vCPUs (AMD EPYC).", "r²SCAN single point, 2 runs (8 atoms): 9 s (75 k-points) and 12 s (200 k-points) on 4 vCPUs (AMD EPYC).", "r²SCAN single point with band energies, 5 runs (8 atoms): from 6 s (75 k-points, bands at 6 k-points) to 40 s (147 k-points, bands at 70 k-points) on 4 vCPUs, summing to 79 s.", "r²SCAN+SOC single point with band energies (8 atoms, 75 k-points, with a search for the band edges): 45 s on 16 vCPUs (AMD EPYC).", "r²SCAN+SOC single point with band energies (8 atoms, 75 k-points, bands at 6 k-points): 37 s on 4 vCPUs (AMD EPYC).", "Together these used 15 vCPU-hours."]}}